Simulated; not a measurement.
{"formula": "CsRbWF6", "space_group": "P-31c", "property": "refractive index and optical absorption", "method": {"name": "r²SCAN+U by independent particles, moved to HSE06's gap, without excitons, local fields, phonons or spin–orbit coupling", "program": "dft", "known_error": "We have no test on magnets, and in our tests on 54 other crystals with direct gaps over 1.2 eV, it missed the refractive index measured below the gap by 3% on average."}, "notes": ["In a magnet one shift for all transitions is crude, and those within an ion's own shell, which colour many such crystals, are missing. If p, d or f levels of W form a band edge, spin–orbit coupling mixes them, which can brighten a weak or forbidden transition, though not one that parity forbids.", "Spin–orbit coupling, which is left out, may change the gap and this spectrum.", "The onsets share the error of HSE06's gap. In our one test on a magnet of a 4d or 5d metal HSE06's gap was about 2 eV wider than the measured one, and in 44 magnetic insulators of 3d metals it missed by 0.7 eV on average.", "The remaining notes are on the crystal's structure and ground state.", "The gap in r²SCAN+U may be too narrow, but a U on Mo or W can also open a gap in a crystal that is really a metal.", "The magnetic orders were compared without spin–orbit coupling, which is strong on W, and can change which is lowest.", "r²SCAN+U can choose the wrong magnetic order, or give one to a crystal that really has none."], "caution": "The crystal's structure or ground state is in some doubt; see the notes after the results.", "values": {"refractive_index_at_long_wavelengths": 1.46, "electronic_permittivity": 2.13, "refractive_index_at_589_nm": 1.47, "refractive_index_at_589_nm_by_polarisation": {"across c": 1.48, "along c": 1.46}, "birefringence_at_long_wavelengths": 0.014, "birefringence_at_589_nm": 0.012, "abbe_number": null, "onset_of_direct_absorption_at_1_per_μm_eV": 6.12, "onset_above_band_gap_eV": 4.04, "onset_of_direct_absorption_at_10_per_μm_eV": 6.45, "direct_absorption_at_589_nm_per_μm": 0, "efficiency_of_an_ideal_solar_cell_0.5_μm_thick_by_direct_absorption_percent": 0.3}, "structure": {"cell": {"a": 6.647, "c": 10.834}, "sites": [["Cs", "2b", 0, 0, 0], ["Rb", "2c", "1/3", "2/3", 0.25], ["W", "2d", "2/3", "1/3", 0.25], ["F", "12i", 0.0893, 0.4239, 0.6441]], "relaxed_in": "r²SCAN+U (U = 3 eV on W)", "starting_structure": "a calculated one from the Alexandria database"}, "ground_state": {"method": "r²SCAN+U", "program": "dft", "energy_above_hull_meV_per_atom": 52, "magnetic_order": "ferromagnetic", "kind_of_order_is_decided_in_this_method": false}, "notes_on_the_results": {"notes": ["Every transition is moved down by 0.22 eV, which makes the least direct gap 2.09 eV, as in HSE06. That is also its band gap.", "The transition across r²SCAN+U's least direct gap, at Γ, is forbidden or nearly so: its Kane energy 2|p|²/m is under 0.01 eV. No transition at that point up to 3.0 eV higher has a mean Kane energy of 1 eV.", "Direct absorption that is under 1 per μm, but can still matter in a thick piece, begins at the least direct gap of 2.09 eV.", "Up to 9 eV, the mean ε₂, smoothed by 0.1 eV, has peaks of 1.3 at 6.6 eV, 1.2 at 7.5 eV and 2.1 at 8.5 eV.", "The mean index rises by 0.0075 from 656 to 486 nm, for an Abbe number of 62.7, which doesn't count, since the crystal absorbs at or near those wavelengths.", "Sunlight (AM1.5G) offers 12.7 mA/cm² above the band gap of 2.09 eV, of which a film 500 nm thick on a mirror, with no reflection at its front, absorbs 0.2. With only the radiative loss of a perfect absorber with that gap, a film's efficiency would be 0.3%.", "The remaining notes are on the crystal's structure and ground state.", "The magnetic order is undecided, since the lowest states are too close to rank with confidence.", "The gap depends on the order: in r²SCAN+U and on the same k-points, another state, with opposed spins and no net moment, has a gap that is 0.06 eV wider."]}, "run_times": {"this_property": ["HSE06 single point (18 atoms, 32 k-points, spin-polarised): 21 s on 16 vCPUs (AMD EPYC).", "HSE06 single point (18 atoms, 32 k-points, spin-polarised): 43 s on 32 vCPUs (Intel Xeon).", "PBEsol+U single point, 2 runs (18 atoms, 12 k-points, spin-polarised): 9 to 14 s each on 4 vCPUs (Intel Xeon).", "PBEsol+U search for the lowest filling of the orbitals (18 atoms, 12 k-points, spin-polarised, light settings): 87 s on 4 vCPUs (Intel Xeon).", "r²SCAN+U single point with independent-particle optics (18 atoms, 144 k-points, 163 bands, k·p interpolation between the k-points, spin-polarised): 64 s on 16 vCPUs (Intel Xeon).", "r²SCAN+U single point with independent-particle optics (18 atoms, 144 k-points, 1 k-point for the optics, 41 empty bands, spin-polarised): 49 s on 16 vCPUs (Intel Xeon).", "Together these used 66 vCPU-minutes."]}}